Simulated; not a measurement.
{"formula": "AlC3N3Cl6", "space_group": "P-1", "property": "electric field gradients and quadrupole couplings", "method": {"name": "r²SCAN+rVV10", "program": "dft", "known_error": "In our tests on 74 crystals, 83 quadrupole couplings of various elements lay typically 10% from the measured ones, and within 25% four times in five, though small ones can be far off."}, "notes": ["The gradients are for atoms at rest. Vzz is the tensor's principal value of largest size. A coupling is the size of eQVzz/h, for the isotope's tabulated quadrupole moment Q (Stone, IAEA, INDC(NDS)-0833, 2021). A site's number counts its element's sites in the structure's order.", "The remaining notes are on the crystal's structure and ground state.", "In a crystal of molecules, the gap in r²SCAN+rVV10 was typically 35 to 45% narrower than by G₀W₀ in our tests."], "caution": "Some of these results are doubtful; see the notes after them.", "values": {"sites": {"Al1": {"Vzz_1e21_V_per_m2": 2.17, "asymmetry": 0.42, "isotope": "27Al", "quadrupole_coupling_size_MHz": 7.7, "highest_NQR_line_MHz": 2.24}, "Al2": {"Vzz_1e21_V_per_m2": 2.67, "asymmetry": 0.57, "isotope": "27Al", "quadrupole_coupling_size_MHz": 9.46, "highest_NQR_line_MHz": 2.69}, "C1": {"Vzz_1e21_V_per_m2": 2.13, "asymmetry": 0.89}, "C2": {"Vzz_1e21_V_per_m2": 2.54, "asymmetry": 0.66}, "C3": {"Vzz_1e21_V_per_m2": 2.02, "asymmetry": 0.97}, "C4": {"Vzz_1e21_V_per_m2": 2.43, "asymmetry": 0.78}, "C5": {"Vzz_1e21_V_per_m2": -2.02, "asymmetry": 0.98}, "C6": {"Vzz_1e21_V_per_m2": 2.07, "asymmetry": 0.96}, "N1": {"Vzz_1e21_V_per_m2": 4.65, "asymmetry": 0.75, "isotope": "14N", "quadrupole_coupling_size_MHz": 2.3, "highest_NQR_line_MHz": 2.15}, "N2": {"Vzz_1e21_V_per_m2": -8.23, "asymmetry": 0.18, "isotope": "14N", "quadrupole_coupling_size_MHz": 4.07, "highest_NQR_line_MHz": 3.23}, "N3": {"Vzz_1e21_V_per_m2": -8.19, "asymmetry": 0.19, "isotope": "14N", "quadrupole_coupling_size_MHz": 4.05, "highest_NQR_line_MHz": 3.22}, "N4": {"Vzz_1e21_V_per_m2": -8.18, "asymmetry": 0.2, "isotope": "14N", "quadrupole_coupling_size_MHz": 4.04, "highest_NQR_line_MHz": 3.23}, "N5": {"Vzz_1e21_V_per_m2": -8.26, "asymmetry": 0.17, "isotope": "14N", "quadrupole_coupling_size_MHz": 4.08, "highest_NQR_line_MHz": 3.23}, "N6": {"Vzz_1e21_V_per_m2": 4.64, "asymmetry": 0.83, "isotope": "14N", "quadrupole_coupling_size_MHz": 2.29, "highest_NQR_line_MHz": 2.2}, "Cl1": {"Vzz_1e21_V_per_m2": 35.8, "asymmetry": 0.36, "Vzz_axis": "towards a neighbouring C", "isotope": "35Cl", "quadrupole_coupling_size_MHz": 70.8, "highest_NQR_line_MHz": 36.2}, "Cl2": {"Vzz_1e21_V_per_m2": 12.9, "asymmetry": 0.22, "Vzz_axis": "towards a neighbouring Al", "isotope": "35Cl", "quadrupole_coupling_size_MHz": 25.5, "highest_NQR_line_MHz": 12.9}, "Cl3": {"Vzz_1e21_V_per_m2": 36.9, "asymmetry": 0.32, "Vzz_axis": "towards a neighbouring C", "isotope": "35Cl", "quadrupole_coupling_size_MHz": 72.9, "highest_NQR_line_MHz": 37.0}, "Cl4": {"Vzz_1e21_V_per_m2": 12.1, "asymmetry": 0.04, "Vzz_axis": "towards a neighbouring Al", "isotope": "35Cl", "quadrupole_coupling_size_MHz": 24.0, "highest_NQR_line_MHz": 12.0}, "Cl5": {"Vzz_1e21_V_per_m2": 36.9, "asymmetry": 0.3, "Vzz_axis": "towards a neighbouring C", "isotope": "35Cl", "quadrupole_coupling_size_MHz": 73.0, "highest_NQR_line_MHz": 37.0}, "Cl6": {"Vzz_1e21_V_per_m2": 12.4, "asymmetry": 0.19, "Vzz_axis": "towards a neighbouring Al", "isotope": "35Cl", "quadrupole_coupling_size_MHz": 24.5, "highest_NQR_line_MHz": 12.3}, "Cl7": {"Vzz_1e21_V_per_m2": 12.5, "asymmetry": 0.21, "Vzz_axis": "towards a neighbouring Al", "isotope": "35Cl", "quadrupole_coupling_size_MHz": 24.7, "highest_NQR_line_MHz": 12.4}, "Cl8": {"Vzz_1e21_V_per_m2": 37.0, "asymmetry": 0.29, "Vzz_axis": "towards a neighbouring C", "isotope": "35Cl", "quadrupole_coupling_size_MHz": 73.1, "highest_NQR_line_MHz": 37.0}, "Cl9": {"Vzz_1e21_V_per_m2": 11.8, "asymmetry": 0.09, "Vzz_axis": "towards a neighbouring Al", "isotope": "35Cl", "quadrupole_coupling_size_MHz": 23.4, "highest_NQR_line_MHz": 11.7}, "Cl10": {"Vzz_1e21_V_per_m2": 36.8, "asymmetry": 0.3, "Vzz_axis": "towards a neighbouring C", "isotope": "35Cl", "quadrupole_coupling_size_MHz": 72.7, "highest_NQR_line_MHz": 36.9}, "Cl11": {"Vzz_1e21_V_per_m2": 12.8, "asymmetry": 0.2, "Vzz_axis": "towards a neighbouring Al", "isotope": "35Cl", "quadrupole_coupling_size_MHz": 25.3, "highest_NQR_line_MHz": 12.7}, "Cl12": {"Vzz_1e21_V_per_m2": 35.6, "asymmetry": 0.35, "Vzz_axis": "towards a neighbouring C", "isotope": "35Cl", "quadrupole_coupling_size_MHz": 70.4, "highest_NQR_line_MHz": 35.9}}}, "structure": {"cell": {"a": 7.207, "b": 9.471, "c": 16.047, "alpha": 72.39, "beta": 89.69, "gamma": 86.88}, "sites": [["Al", "2i", 0.0494, 0.1693, 0.0883], ["Al", "2i", 0.4441, 0.8334, 0.6482], ["C", "2i", 0.0052, 0.2957, 0.894], ["C", "2i", 0.2376, 0.3296, 0.5618], ["C", "2i", 0.2384, 0.3048, 0.428], ["C", "2i", 0.2646, 0.6788, 0.177], ["C", "2i", 0.2664, 0.6989, 0.0354], ["C", "2i", 0.4917, 0.7034, 0.4992], ["N", "2i", 0.0807, 0.7347, 0.0274], ["N", "2i", 0.0809, 0.6795, 0.1814], ["N", "2i", 0.1408, 0.3346, 0.4906], ["N", "2i", 0.3633, 0.6728, 0.108], ["N", "2i", 0.4219, 0.3261, 0.5663], ["N", "2i", 0.4238, 0.2671, 0.433], ["Cl", "2i", 0.119, 0.3348, 0.6518], ["Cl", "2i", 0.1337, 0.971, 0.8258], ["Cl", "2i", 0.1263, 0.32, 0.3336], ["Cl", "2i", 0.13, 0.3583, 0.1215], ["Cl", "2i", 0.2368, 0.3107, 0.892], ["Cl", "2i", 0.2232, 0.9753, 0.5756], ["Cl", "2i", 0.2763, 0.031, 0.0677], ["Cl", "2i", 0.258, 0.6954, 0.5007], ["Cl", "2i", 0.3582, 0.6457, 0.7468], ["Cl", "2i", 0.3784, 0.6805, 0.9465], ["Cl", "2i", 0.3684, 0.0285, 0.3178], ["Cl", "2i", 0.3816, 0.6791, 0.2681]], "relaxed_in": "r²SCAN+rVV10", "starting_structure": "a calculated one from the Materials Project"}, "ground_state": {"method": "r²SCAN+rVV10", "program": "dft", "energy_above_hull_meV_per_atom": 78, "magnetic_order": "none"}, "notes_on_the_results": {"notes": ["By Löwdin's projections, Cl3's p orbital along the axis of Vzz holds 1.21 electrons, and the two across it 1.88 each on average; Cl5's p orbital along the axis of Vzz holds 1.20 electrons, and the two across it 1.88 each on average; Cl8's p orbital along the axis of Vzz holds 1.21 electrons, and the two across it 1.88 each on average. These counts move charge from anions to cations, so they compare only between sites with like neighbours, and to about 0.03 electron. In our tests such counts followed large changes of a gradient, but not always those of about 10%.", "Where the asymmetry is near 1, Vzz's sign and axis say little."]}, "run_times": {"this_property": ["r²SCAN+rVV10 single point with electric field gradients (52 atoms, 48 k-points): 50 s on 16 vCPUs (Intel Xeon).", "r²SCAN+rVV10 single point (52 atoms, 48 k-points): 55 s on 16 vCPUs (Intel Xeon).", "Together these used 28 vCPU-minutes."]}}